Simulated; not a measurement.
{"formula": "V6FeNi", "space_group": "Pm-3", "property": "orbital make-up of the electronic states", "method": {"name": "r²SCAN, with Löwdin's projections of the states", "program": "our DFT code", "known_error": "In our tests on 61 crystals, our DFT code and VASP agreed within 0.05 eV on a centre and 1 point on a share nine times in ten, but another choice of orbitals often changes a share by 10 to 60% of itself, and typically moves a centre by 0.1 eV, or by 0.3 for an early metal's d and 0.7 for a metal's p."}, "notes": ["Our DFT code projects the states on free atoms' orbitals, made orthogonal by Löwdin's method, and our own script averages over energy, so counts and shares are approximate.", "A shell's centre is the mean energy of the middle 80% of its filled states, over all its element's atoms, and its marks are the means around their 10% and 90% points. Its count includes its share of the bonds, so a formally empty shell has one too.", "Energies are from the Fermi level, and states are counted down to −12 eV, or −17 for V 3d. A shell may have gaps between its marks, so its centre is a mean and needn't be a level. Weight in a distant band can pull a mark far out, and the centre too.", "Densities of states are of both spins, and are converged to about 5%, except beside narrow peaks and in dips. Those at the Fermi level are averaged over about 0.1 eV, so beside a steep edge they take in its tail.", "The rest of the states lies in shells that aren't named, such as most elements' outer s, or in no orbital, as between the atoms. Most metals' empty p shells aren't projected on, so their neighbours' counts and shares take in part of that weight.", "The remaining notes are on the crystal's structure and ground state.", "r²SCAN can give a metal moments that are too large, or that the real one lacks, and can choose the wrong order."], "structure": {"cell": {"a": 4.635}, "sites": [["V", "6f", 0.2485, 0, 0.5], ["Fe", "1a", 0, 0, 0], ["Ni", "1b", 0.5, 0.5, 0.5]], "relaxed_in": "r²SCAN", "starting_structure": "a calculated one from the Materials Project"}, "values": {"filled_shells": {"V 3d": {"electrons_per_atom": 4.0, "centre_eV": -1.82, "lower_mark_eV": -3.7, "upper_mark_eV": -0.5}, "Fe 3d": {"electrons_per_atom": 6.8, "centre_eV": -2.24, "lower_mark_eV": -3.6, "upper_mark_eV": -0.7}, "Ni 3d": {"electrons_per_atom": 8.7, "centre_eV": -2.81, "lower_mark_eV": -3.7, "upper_mark_eV": -1.4}}, "states_at_the_fermi_level_per_eV_per_atom": 0.69, "mean_states_per_eV_per_atom_in_ranges_from_the_fermi_level": {"−1.5 to 0 eV": 1.29, "−0.3 to 0 eV": 0.79, "0 to 0.3 eV": 1.03, "0 to 1.5 eV": 1.05}, "shares_at_the_fermi_level_percent": {"V 3d": 74, "Ni 3d": 12, "Fe 3d": 7, "the rest": 7}, "states_at_the_fermi_level_per_eV_per_atom_of_its_element": {"V 3d": 0.68, "Fe 3d": 0.38, "Ni 3d": 0.66}}, "ground_state": {"method": "r²SCAN", "program": "our DFT code", "energy_above_hull_meV_per_atom": 0, "magnetic_order": "antiferromagnetic"}, "notes_on_the_results": {"notes": ["Within 1.5 eV of the Fermi level the density of states, per eV and atom and averaged over about 0.1 eV, is highest (1.99) at −1.15 eV. It stays above half of that from −1.83 to −0.63 eV, which reaches beyond those 1.5 eV. Within 1.5 eV of the Fermi level it is lowest (0.69) at the Fermi level."]}, "run_times": {"this_property": ["Our DFT code, r²SCAN single point with density of states (16 atoms, 7×7×7 k-mesh, 12×12×12 k-mesh for the density of states, spin-polarised): 28 s on 16 vCPUs (AMD EPYC)."]}}